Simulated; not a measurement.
{"formula": "VS", "space_group": "P6_3/mmc", "property": "band gap", "method": {"name": "HSE06, without phonons or spin–orbit coupling", "program": "dft", "known_error": "In our tests on 44 magnetic insulators of 3d metals, HSE06 missed the measured gap, mostly an edge of absorption, by 0.7 eV on average, and was usually too wide."}, "notes": ["Whether the gap is direct is judged in the zone of the magnetic cell, which is 4 times as large as the crystal's primitive cell and folds its bands.", "HSE06 can open a false gap in a magnetic chalcogenide, pnictide or intermetallic compound of V, Cr, Fe, Co or Ni that is really a metal, or make a real gap far too wide: in one of our tests three times the measured one.", "Excitations within a partly filled d shell can absorb light far below this gap.", "The remaining notes are on the crystal's structure and ground state.", "A non-collinear magnetic order, of which none was calculated, may be lower.", "r²SCAN can choose the wrong magnetic order, or give one to a crystal that really has none."], "caution": "The crystal's structure or ground state is in some doubt; see the notes after the results.", "structure": {"cell": {"a": 3.518, "c": 5.848}, "sites": [["V", "2a", 0, 0, 0], ["S", "2c", "1/3", "2/3", 0.25]], "relaxed_in": "r²SCAN", "starting_structure": "a calculated one from the Materials Project"}, "values": {"band_gap_eV": 2.67, "gap_type": "indirect", "least_direct_gap_eV": 2.76}, "ground_state": {"method": "r²SCAN", "program": "dft", "energy_above_hull_meV_per_atom": 0, "band_gap_eV": 1.2, "magnetic_order": "antiferromagnetic"}, "notes_on_the_results": {"notes": ["The remaining notes are on the crystal's structure and ground state.", "In its magnetic order, a distortion strains the crystal by up to 1.0% and shifts atoms by up to 0.09 Å, which is averaged out in the structure that is given."]}, "run_times": {"this_property": ["HSE06 single point with band energies (16 atoms, 36 k-points, bands at 3 k-points, spin-polarised): 3.0 min on 16 vCPUs (Intel Xeon)."]}}